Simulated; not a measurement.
{"property": "migration barrier, by several methods", "host": "TiO2", "host_structure": "anatase", "defect": "interstitial N", "charge": 3, "unpaired_electrons": 0, "definition": "The highest point of the lowest path that was found on which the guest can travel without end in at least one direction, counted from the defect's lowest form (a form is a relaxed local minimum), at a fixed charge and spin. As for diffusion in equilibrium, the path needn't pass through that form, though a guest that starts there has to get out of it first. The guest may take a host atom's site while that atom stays beside it (within 3.3 Å for the lowest form, unless the path has a lower one, and about 4.7 Å on the way, or 0.3 Å more in the larger cell). It leaves out the energy to form the defect, and any trapping at others. That path is r²SCAN's, for travel in all three dimensions. A rough first look in r²SCAN tried the charges +3, +1, −1 and −3, and set aside −3, for which it had no lowest form that held its carriers. This one was taken as the lowest of the rest over part of the gap. It needn't be the stable one at a given Fermi level.", "in_every_method": "The structures are r²SCAN's, in fixed supercells on the host's r²SCAN lattice, and the other methods' values are at those. A method shares the doubts of those that it builds on. There is no zero-point, thermal or spin–orbit term, and the two functionals have no added dispersion term. The values are for supercells with no spin polarisation, and a state with opposite moments on two parts of the defect can be lower. A charged cell has a uniform background, and no correction, which would nearly cancel in a barrier.", "check_against_measurements": "The only measured barriers of interstitials in oxides were of H, Li and He in TiO₂, SnO₂ and In₂O₃. The methods agreed far better with each other than with those. The search can miss a lower form or path, which no later method would mend, and a measured barrier can include trapping or be along a harder direction.", "methods": [{"method": "r²SCAN", "program": "dft", "how": "Plane-wave PAW DFT, on the host's r²SCAN lattice, with the supercell fixed and all atoms free. Forms were relaxed from many starts and joined by climbing-image elastic bands, in r²SCAN at 420 eV, in 96 sites with one mean-value k-point. The search then went on from its low forms and hops in 216 sites with one mean-value k-point. In all it took 146 relaxations and 109 bands in r²SCAN. r²SCAN's barrier is from single points on the deciding structures, at 520 eV with 2×2×2 k-points. Those runs were made earlier, and aren't among the times below.", "known_error": "It missed 5 measured barriers in oxides by 0.42 eV on average (at worst 1.16 too low).", "barrier_eV": 1.64}, {"method": "HSE06", "program": "dft", "how": "r²SCAN's value, plus the change from r²SCAN to HSE06 in self-consistent single points, in 96 sites at 520 eV with one mean-value k-point.", "known_error": "It missed 5 measured barriers in oxides by 0.44 eV on average (at worst 1.17 too low).", "barrier_eV": 1.78}, {"method": "RPA+ on r²SCAN's orbitals", "program": "dft", "how": "r²SCAN's value, plus the change from r²SCAN to exact exchange with random-phase correlation and a local short-range correction, evaluated once on r²SCAN's orbitals. That is for the whole cell of 96 sites at 500 eV, without the cores' correlation, at the one k-point (½, ½, 0).", "known_error": "It missed 5 measured barriers in oxides by 0.47 eV on average (at worst 1.16 too low). Another k-point moved its change by up to 0.24 eV in a test with a small gap, and by 0.03 or less in four others.", "barrier_eV": 1.67, "each_run_with_its_scf": ["23.4 minutes on 32 vCPUs, with 27 GiB", "27.5 minutes on 32 vCPUs, with 27 GiB"]}, {"method": "RPA+ on HSE06's orbitals", "program": "dft", "how": "HSE06's value, plus the change from HSE06 to exact exchange with random-phase correlation and a local short-range correction, evaluated once on HSE06's orbitals. That is for the whole cell of 96 sites at 500 eV, without the cores' correlation, at the one k-point (½, ½, 0).", "known_error": "It missed 5 measured barriers in oxides by 0.47 eV on average (at worst 1.16 too low). Other k-points moved its change by up to 0.05 eV in five hops in Si and Ge.", "barrier_eV": 1.7, "each_run_with_its_scf": ["36.5 minutes on 32 vCPUs, with 36 GiB", "34.8 minutes on 32 vCPUs, with 36 GiB"]}, {"method": "CCSD(T) embedded in RPA+", "program": "dft", "how": "The value in RPA+ on HSE06's orbitals, plus the change when coupled cluster with singles, doubles and perturbative triples replaces it for 34 electrons on and around 1 N, 3 O and 1 Ti, in the same cell and at the same k-point. It keeps about 8 to 11 virtual natural orbitals for each occupied one, with an MP2 correction for more. The rest of the crystal stays in RPA+.", "known_error": "It missed 5 measured barriers in oxides by 0.46 eV on average (at worst 1.13 too low). A larger region or more virtual orbitals moved it by up to 0.03 eV in five simple closed-shell hops.", "barrier_eV": 1.67, "each_run_with_its_scf_and_rpa": ["54.6 minutes on 32 vCPUs, with 36 GiB", "62.2 minutes on 32 vCPUs, with 36 GiB"]}], "warnings_in_those_runs": {"correlation_precision": "With these settings, the correlated method runs partly below double precision."}, "structures": {"about": "r²SCAN's places in the smaller cell, in Å, of the atoms near the change, at the minimum and then at the saddle, where like atoms are paired by nearness. The saddle needn't lie beside the minimum, so the arrows needn't show a single hop, and an atom's periodic image may be nearer to the guest than the place that is shown. A star marks CCSD(T)'s region.", "unit_cell_ang": [[3.778, 0.0, 0.0], [0.0, 3.778, 0.0], [0.0, 0.0, 9.583]], "supercell_ang": [[-7.556, -7.556, 0.0], [7.556, -7.556, 0.0], [0.0, 7.556, 9.583]], "atoms": ["N* 0.00 0.00 0.00 → 0.17 -0.76 -0.91", "O* -0.24 -1.24 0.06 → -0.19 -1.56 0.03", "O* 1.25 0.22 0.04 → 1.47 0.17 -0.30", "O* 1.69 -1.51 -1.83 → 1.15 -1.46 -1.80", "Ti* 1.85 -1.86 0.07 → 1.91 -1.76 0.22", "O -0.31 0.26 -2.74 → -0.33 0.55 -2.88", "O -0.32 2.38 0.50 → -0.30 2.13 0.47", "O -2.41 0.31 -0.37 → -2.21 0.29 -0.38", "Ti 1.62 0.29 -2.54 → 1.64 0.45 -2.51", "O -2.25 -1.59 -1.94 → -2.19 -1.58 -1.98", "Ti -2.42 -1.60 0.01 → -2.36 -1.60 -0.02", "Ti 1.59 2.41 0.11 → 1.57 2.25 0.11", "O -0.27 0.31 2.86 → -0.25 0.30 2.88", "Ti -2.23 0.32 -2.33 → -2.18 0.33 -2.37", "O 1.50 -1.69 1.95 → 1.57 -1.67 2.01", "Ti -0.30 -1.62 2.65 → -0.30 -1.60 2.63", "Ti -2.22 2.20 0.06 → -2.19 2.18 0.06", "O 1.59 2.08 -1.80 → 1.65 2.18 -1.90", "O 1.53 -3.56 -0.35 → 1.74 -3.51 -0.38", "O -2.08 -1.60 1.91 → -2.06 -1.60 1.90"]}, "run_times": ["r²SCAN single point, in the DFT code, 2 runs (97 atoms): 14 to 15 s each on 16 vCPUs (AMD EPYC).", "HSE06 single point, in the DFT code, 2 runs (97 atoms): 58 to 59 s each on 16 vCPUs (AMD EPYC).", "RPA+ single point on r²SCAN's orbitals, in the DFT code, 2 runs (97 atoms): 1,407 to 1,650 s each on 32 vCPUs (AMD EPYC).", "RPA+ single point on HSE06's orbitals, in the DFT code, 2 runs (97 atoms): 2,091 to 2,194 s each on 32 vCPUs (AMD EPYC).", "CCSD(T) within RPA+ single point on HSE06's orbitals, in the DFT code, 2 runs (97 atoms): 3,275 to 3,732 s each on 32 vCPUs (AMD EPYC)."]}